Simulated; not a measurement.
{"formula": "Na3OCl", "space_group": "Pm-3m", "property": "point defect", "of": {"defect": "interstitial H"}, "method": {"name": "DD-RSH-CAM supercell at one k-point, with the atoms held where r²SCAN left them after a search in PBEsol, and corrected for its size", "program": "VASP 6.6.1, with our DFT code for the band gap and the permittivities, and pydefect 0.10.1 for the correction", "known_error": "Hydrogen's levels were 0.13 eV from measured ones on average in eight semiconductors, though in wide gaps it came out deep where a shallow state is also seen."}, "notes": ["Charges from +1 to −1 were calculated, in a supercell of 50 atoms whose images lie 10.0 Å apart. There, at one mean-value k-point, away from Γ, VASP relaxed eleven defect structures with PBEsol, and then, with r²SCAN, the best at each charge that the defect held. A relaxation stops, often at its first step in the second functional, once it is predicted to gain under 4 meV more in the first or 8 meV in the second, and that gain is counted. One that runs out of steps may have up to 50 meV left. The size correction (after Kumagai and Oba) uses a static permittivity of 14.5.", "Only its likeliest places were calculated, so a lower one may have been missed. Only the nearest neighbours are listed, so longer bonds may be left out.", "In our tests on nine oxides of Zn, Cd or main-group metals, DD-RSH-CAM's gap was always wider than the measured one, by 0.7 eV on average. So this gap may be too wide, and levels may lie nearer one edge or both than is given.", "The remaining notes are on the crystal's structure and ground state.", "The gap in r²SCAN is typically 20 to 30% too narrow, by our tests."], "caution": "Some of these results are doubtful; see the notes after them.", "values": {"host_band_gap_eV": 5.98, "stable_charges": [1, -1], "transition_levels": [{"charges": "+1/-1", "above_valence_band_eV": 5.05, "below_conduction_band_eV": 0.93}]}, "structure": {"cell": {"a": 4.466}, "sites": [["Na", "3c", 0, 0.5, 0.5], ["O", "1b", 0.5, 0.5, 0.5], ["Cl", "1a", 0, 0, 0]], "relaxed_in": "r²SCAN", "starting_structure": "a measured one from the Crystallography Open Database"}, "ground_state": {"method": "r²SCAN", "program": "our DFT code", "energy_above_hull_meV_per_atom": 7, "magnetic_order": "none"}, "notes_on_the_results": {"notes": ["VASP then ran DD-RSH-CAM on three of the defect's structures and on the perfect cell, with the atoms held. Those are the states that were stable in r²SCAN or might become so, and the hybrid hasn't tested any other charge. The valence-band top is the perfect cell's highest level, moved by r²SCAN's step from its k-point to the true top, and the gap of 6.0 eV is DD-RSH-CAM's by our DFT code. DD-RSH-CAM's share of exact exchange falls from 100% at short range to 38% at long range, which is the inverse of the crystal's electronic permittivity, and is half way between at 0.4 Å.", "As the Fermi level rises through the gap, the defect's charge goes from +1 to −1. (+1/−1) lies 5.05 eV above the valence-band top and 0.93 eV below the conduction-band bottom. It takes more than one electron at once (negative U), and there the charge 0 lies 0.91 eV higher by a hydrogen-like estimate.", "Counting from the valence-band top, the study from r²SCAN's energies, in HSE06's gap of 3.6 eV, has (+1/−1) at 3.13 eV. That puts (+1/−1) 0.46 eV below HSE06's conduction-band bottom.", "At a charge of +1, it has 1 O at 0.95 Å. At a charge of −1, it has 4 Na at 2.14 Å.", "Another form of this crystal is 3 meV per atom lower, so this one may be unstable to a distortion that this supercell can't hold."]}, "run_times": {"this_property": ["Our DFT code, r²SCAN DFPT permittivity and Born charges with their ground state (5 atoms, 256 k-points, further k-points of its own for the field's response): 10 s on 4 vCPUs (AMD EPYC).", "Our DFT code, RPA@r²SCAN dielectric matrix at one q-point with its ground state (5 atoms, 4 k-points, 800 empty bands, 150 eV screening cutoff): 7 s on 4 vCPUs (Intel Xeon).", "Our DFT code, DD-RSH-CAM single point (5 atoms, 5×5×5 k-mesh): 4 s on 16 vCPUs (AMD EPYC).", "Our DFT code, DD-RSH-CAM's screened stand-in single point with band energies (5 atoms, 5×5×5 k-mesh, bands at 2 k-points): 8 s on 16 vCPUs (AMD EPYC).", "Our DFT code, r²SCAN single point, 2 runs (5 atoms): 3 s (500 k-points) and 4 s (5×5×5 k-mesh) on 4 vCPUs (Intel Xeon).", "Our DFT code, HSE06 single point with band energies (5 atoms, 5×5×5 k-mesh, bands at 2 k-points): 6 s on 16 vCPUs (AMD EPYC).", "Our DFT code, r²SCAN single point with band energies (5 atoms, 256 k-points, bands at 4 k-points): 5 s on 4 vCPUs (Intel Xeon).", "Our DFT code, r²SCAN DFPT Γ-point phonons, permittivity and Born charges with their ground state (5 atoms, 256 k-points, further k-points of its own for the field's response): 31 s on 4 vCPUs (AMD EPYC).", "pydefect, finite-size charge corrections, 13 runs: 2 to 4 s each on 4 vCPUs, summing to 32 s.", "Its runs, timed or not, include those on the perfect crystal, and the semilocal search for the defect's structures."]}}